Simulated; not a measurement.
{"formula": "CaSc2S4", "space_group": "Pnma", "property": "point defect", "of": {"defect": "interstitial Sc"}, "method": {"name": "r²SCAN supercell at one k-point, searched from several starting structures in PBEsol, corrected for its size, and set against HSE06's band edges", "program": "VASP 6.6.1, with our DFT code for the band edges and the permittivity, and pydefect 0.10.1 for the correction"}, "notes": ["Charges from +3 to −1 were calculated, in a supercell of 84 atoms whose images lie 11.2 Å apart. There, at one mean-value k-point, away from Γ, VASP relaxed 14 defect structures with PBEsol, and then, with r²SCAN, the best at each charge that the defect held. A relaxation stops, often at its first step in the second functional, once it is predicted to gain under 4 meV more in the first or 8 meV in the second, and that gain is counted. One that runs out of steps may have up to 50 meV left. The size correction (after Kumagai and Oba) uses a static permittivity of 17.9 to 20.0 by axis.", "Where Sc has a partly filled d or f shell, its levels are less sure, since r²SCAN misplaces such a shell.", "Each charge's spin was chosen at a k-point that splits degenerate levels, and in PBEsol unless another came close there, so a higher one may be the true one. Only its likeliest places were calculated, so a lower one may have been missed. Only the nearest neighbours are listed, so longer bonds may be left out.", "The remaining notes are on the crystal's structure and ground state.", "The gap in r²SCAN is typically 20 to 30% too narrow, by our tests."], "caution": "Some of these results are doubtful; see the notes after them.", "structure": {"cell": {"a": 11.541, "b": 3.735, "c": 13.491}, "sites": [["Ca", "4c", 0.2399, 0.25, 0.1668], ["Sc", "4c", 0.0574, 0.25, 0.3879], ["Sc", "4c", 0.0857, 0.25, 0.9033], ["S", "4c", 0.0916, 0.25, 0.5748], ["S", "4c", 0.298, 0.25, 0.831], ["S", "4c", 0.3747, 0.25, 0.533], ["S", "4c", 0.4668, 0.25, 0.285]], "relaxed_in": "r²SCAN", "starting_structure": "a measured one from the Crystallography Open Database"}, "values": {"host_band_gap_eV": 2.27, "stable_charges": [3, 2, 1, 0], "further_charges_may_be_stable": true, "transition_levels": [{"charges": "+3/+2", "above_valence_band_eV": 1.53, "below_conduction_band_eV": 0.74}, {"charges": "+2/+1", "above_valence_band_eV": 1.87, "below_conduction_band_eV": 0.4}, {"charges": "+1/0", "above_valence_band_eV": null, "below_conduction_band_eV": null}], "formation_energy_with_fermi_level_at_valence_band_top_eV": {"+3": -1.71, "+2": -0.18, "+1": 1.68, "0": null}, "formation_energy_with_fermi_level_in_mid_gap_eV": 1.69, "growth_for_these_energies": {"favours_the_defect": "most", "chemical_potentials_from_elements_at_0_K_eV": {"Sc": -2.49}, "in_equilibrium_with": ["solid CaS from the Materials Project", "solid Sc₃S₄ (structure by analogy)"]}, "opposite_growth": {"chemical_potentials_from_elements_at_0_K_eV": {"Sc": -5.51}, "in_equilibrium_with": ["elemental S", "solid CaS from the Materials Project"], "adds_to_formation_energy_eV": 3.02}, "unpaired_electrons": {"+3": 0, "+2": 1, "+1": 2}, "capture_of_a_carrier": {"charge_before": 2, "captures": "hole", "zero_phonon_line_eV": 1.53, "relaxation_energy_eV": 0.34, "mean_phonon_energy_meV": 40, "huang_rhys_factor": 8.5, "classical_barrier_to_nonradiative_capture_eV": 1.04, "emission_peak_if_radiative_eV": 1.19, "emission_width_at_300_K_eV": 0.34}}, "ground_state": {"method": "r²SCAN", "program": "our DFT code", "energy_above_hull_meV_per_atom": 0, "magnetic_order": "none"}, "notes_on_the_results": {"notes": ["Aligned by the mean electrostatic potential, HSE06's valence-band top lies 0.33 eV below r²SCAN's, and its conduction-band bottom 0.28 eV above r²SCAN's, whose gap is 1.66 eV with the supercell's settings. Unless it is said below, a deep level stays put while those edges move, so its depth changes by that edge's shift.", "The level (+1/0) isn't given: a further electron may well be held like the one before it, but this method can't show how deeply. It isn't known whether the defect can turn negative.", "At a charge of +3, it has 5 S at 2.36 to 2.56 Å. At a charge of +2, with one unpaired electron and 65% of the atoms' spin on two Sc, it has 5 S at 2.40 to 2.58 Å and 1 Ca at 2.91 Å. At a charge of +1, with two unpaired electrons and 48% of the atoms' spin on two Sc, it has 5 S at 2.43 to 2.62 Å and 1 Ca at 2.89 Å.", "From its element at 0 K, whatever else that would form, it costs 2.49 eV less.", "At a charge of +2 the defect can capture a hole from the valence-band top, which frees 1.53 eV. The atoms then move, by 1.3 amu^½ Å in mass-weighted distance, and give 0.34 eV to phonons, so the emission peaks at 1.19 eV. Of that relaxation, 0.15 eV is the correction for the cell's size, mostly for the ions' polarisation beyond it. The motion and its forces are only those within the cell. By the forces that set off that motion, the phonons' mean energy is 40 meV, and so the Huang–Rhys factor is 8.5. That makes the band 0.27 eV wide at half its height in the cold, and 0.34 eV at 300 K. The two states' parabolas cross 1.0 eV up, which is the classical barrier to capture without light. Any error in HSE06's gap passes into these energies. Stiff modes rule the phonons' mean energy, so the Huang–Rhys factor is a lower bound. In our tests in GaN, this method's emission peaks were 0.15 to 0.9 eV too low.", "These further numbers aren't settled. By r²SCAN's own states, at +3, +2, +1, 0 and −1, (+1/0) lies 0.12 eV inside the conduction band. A carrier in a wide orbital is counted from its band edge there, and moves with it from r²SCAN to HSE06. The energy of so spread an electron depends on the cell. At its one k-point, the perfect crystal's lowest empty level lies 0.24 eV above the conduction-band bottom.", "These numbers aren't settled, and are only for information. With the Fermi level at the valence-band top, the formation energy came out at 3.92 eV or less at a charge of 0. A bound isn't a run's energy, but that of the next charge with a weakly bound carrier added.", "With the Fermi level at the valence-band top, the formation energy is 7.25 eV at a charge of −1. By these runs that charge is never stable, and in a larger cell the defect may not keep it.", "With the Fermi level less than 0.57 eV above the valence-band top its energy is below zero, so it would form until it had pushed the Fermi level back."], "on_the_method": {"known_error": "This sort of defect wasn't checked systematically, but donors' levels deeper than 0.1 eV were 0.4 eV from measured ones on average, and anion vacancies' 0.6 eV; formation energies were 0.5 eV off for Schottky and Frenkel pairs, nearly all in halides, and a like calculation of neutral oxygen vacancies was 0.8 eV off."}}, "run_times": {"this_property": ["Our DFT code, r²SCAN single point (28 atoms, 20 k-points): 19 s on 4 vCPUs (Intel Xeon 6975P-C).", "Our DFT code, HSE06 single point with band energies (28 atoms, 24 k-points, bands at 2 k-points): 3.5 min on 32 vCPUs (AMD EPYC).", "Our DFT code, r²SCAN single point with band energies (28 atoms, 48 k-points, bands at 4 k-points): 11 s on 16 vCPUs (AMD EPYC).", "Our DFT code, r²SCAN DFPT Γ-point phonons, permittivity and Born charges with their ground state (28 atoms, 24 k-points, further k-points of its own for the field's response): 3.0 min on 16 vCPUs (AMD EPYC).", "pydefect, finite-size charge corrections, 25 runs: 2 to 6 s each on 4 vCPUs, summing to 67 s.", "Its runs, timed or not, include those on the perfect crystal, and any on an element, but not those behind its hull of competing phases."]}}